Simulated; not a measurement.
{"formula": "CoS", "space_group": "P6_3/m", "property": "orbital make-up of the electronic states", "method": {"name": "r²SCAN, with Löwdin's projections of the states", "program": "our DFT code", "known_error": "In our tests on 61 crystals, our DFT code and VASP agreed within 0.05 eV on a centre and 1 point on a share nine times in ten, but another choice of orbitals often changes a share by 10 to 60% of itself, and typically moves a centre by 0.1 eV, or by 0.3 for an early metal's d and 0.7 for a metal's p."}, "notes": ["Our DFT code projects the states on free atoms' orbitals, made orthogonal by Löwdin's method, and our own script averages over energy, so counts and shares are approximate.", "A shell's centre is the mean energy of the middle 80% of its filled states, over all its element's atoms, and its marks are the means around their 10% and 90% points. Its count includes its share of the bonds, so a formally empty shell has one too.", "Energies are from the Fermi level, and states are counted down to −12 eV, or −17 for S 3p. A shell may have gaps between its marks, so its centre is a mean and needn't be a level. Weight in a distant band can pull a mark far out, and the centre too.", "Densities of states are of both spins, and are converged to about 5%, except beside narrow peaks and in dips. Those at the Fermi level are averaged over about 0.1 eV, so beside a steep edge they take in its tail.", "The rest of the states lies in shells that aren't named, such as most elements' outer s, or in no orbital, as between the atoms. Most metals' empty p shells aren't projected on, so their neighbours' counts and shares take in part of that weight.", "The remaining notes are on the crystal's structure and ground state.", "Without a U, r²SCAN can turn an insulating sulfide or selenide with moments into a metal, as r²SCAN did GaV₄S₈ in our tests, though most such metals had no gap in HSE06 either.", "r²SCAN can give a metal moments that are too large, or that the real one lacks, and can choose the wrong order."], "caution": "The crystal's structure or ground state is in some doubt; see the notes after the results.", "structure": {"cell": {"a": 8.368, "c": 3.682}, "sites": [["Co", "6h", 0.0462, 0.4231, 0.25], ["S", "6h", 0.1028, 0.7092, 0.25]], "relaxed_in": "r²SCAN", "starting_structure": "a calculated one from the Alexandria database"}, "values": {"filled_shells": {"Co 3d": {"electrons_per_atom": 7.7, "centre_eV": -2.44, "lower_mark_eV": -5.2, "upper_mark_eV": -0.7}, "S 3p": {"electrons_per_atom": 4.6, "centre_eV": -4.68, "lower_mark_eV": -6.5, "upper_mark_eV": -1.5}}, "states_at_the_fermi_level_per_eV_per_atom": 0.36, "mean_states_per_eV_per_atom_in_ranges_from_the_fermi_level": {"−1.5 to 0 eV": 0.98, "−0.3 to 0 eV": 0.37, "0 to 0.3 eV": 0.31, "0 to 1.5 eV": 0.7}, "shares_at_the_fermi_level_percent": {"Co 3d": 72, "S 3p": 23, "the rest": 5}, "states_at_the_fermi_level_per_eV_per_atom_of_its_element": {"Co 3d": 0.51, "S 3p": 0.17}}, "ground_state": {"method": "r²SCAN", "program": "our DFT code", "energy_above_hull_meV_per_atom": 129, "magnetic_order": "antiferromagnetic"}, "notes_on_the_results": {"notes": ["Within 1.5 eV of the Fermi level the density of states, per eV and atom and averaged over about 0.1 eV, is highest (1.67) at −0.90 eV. It stays above half of that from −2.98 to −0.38 eV, which reaches beyond those 1.5 eV. Within 1.5 eV of the Fermi level it is lowest (0.30) at +0.25 eV.", "The remaining notes are on the crystal's structure and ground state.", "The crystal lies 129 meV per atom above another structure of this formula, one from our own calculations in space group F-43m."]}, "run_times": {"this_property": ["Our DFT code, r²SCAN single point with density of states (12 atoms, 250 k-points, 1,458-point k-mesh for the density of states, spin-polarised): 76 s on 16 vCPUs (AMD EPYC)."]}}